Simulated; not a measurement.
{"formula": "Rh3Pt5", "space_group": "Cmmm", "property": "magnetic ordering temperature, exchange couplings and magnons", "method": {"name": "r²SCAN linear response, with a classical Monte Carlo", "program": "The DFT code and UppASD 6.0.2"}, "notes": ["The spins are turned slightly, with all the electrons free to relax, and the energy is mapped on E = −Σ J e·e over pairs of unit vectors, so a positive J favours parallel spins.", "The model leaves out anisotropy, which can hold a collinear order against a small gain.", "The Curie–Weiss temperature is much rougher than an ordering temperature, and can have the wrong sign where couplings compete.", "A coupling's neighbours are the number of such pairs that an atom of its first site has, on average.", "An element's sites are numbered as they come in the structure.", "The values leave out spin–orbit coupling.", "The remaining notes are on the crystal's structure and ground state.", "The magnetic orders were compared without spin–orbit coupling, which is strong on Rh, and can change which is lowest.", "r²SCAN can give a metal moments that are too large, or that the real one lacks, and can choose the wrong order."], "caution": "Some of these results are doubtful; see the notes after them.", "values": {"curie_temperature_K": null, "mean_field_temperature_K": null, "curie_weiss_temperature_K": 265, "model_keeps_the_order": false, "magnon_bandwidth_meV": null, "mean_spins_with_what_they_induce_μB": {"Rh1": 0.82, "Rh2": 0.63, "Pt1": 0.24, "Pt2": 0.35, "Pt3": 0.33}, "chief_couplings": [{"pair": "Rh2–Pt3", "distance_Å": 2.73, "neighbours": 2, "J_meV": 7.8}, {"pair": "Rh2–Pt3", "distance_Å": 2.78, "neighbours": 2, "J_meV": 6.4}, {"pair": "Rh1–Rh2", "distance_Å": 2.74, "neighbours": 4, "J_meV": 11.3}, {"pair": "Rh1–Pt3", "distance_Å": 2.74, "neighbours": 4, "J_meV": 10.3}, {"pair": "Pt2–Pt3", "distance_Å": 2.75, "neighbours": 4, "J_meV": 6.8}, {"pair": "Rh1–Pt2", "distance_Å": 2.75, "neighbours": 4, "J_meV": 9.8}, {"pair": "Pt1–Pt2", "distance_Å": 2.75, "neighbours": 4, "J_meV": 4.4}, {"pair": "Rh2–Pt2", "distance_Å": 2.76, "neighbours": 4, "J_meV": 7.5}, {"pair": "Rh2–Pt1", "distance_Å": 2.76, "neighbours": 2, "J_meV": 5.0}]}, "structure": {"cell": {"a": 7.807, "b": 7.769, "c": 3.895}, "sites": [["Rh", "2a", 0, 0, 0], ["Rh", "4j", 0, 0.248, 0.5], ["Pt", "2b", 0.5, 0, 0], ["Pt", "4e", 0.25, 0.25, 0], ["Pt", "4h", 0.247, 0, 0.5]], "relaxed_in": "r²SCAN", "starting_structure": "a calculated one from the Alexandria database"}, "ground_state": {"method": "r²SCAN", "program": "dft", "energy_above_hull_meV_per_atom": 9, "magnetic_order": "ferromagnetic"}, "notes_on_the_results": {"notes": ["In this calculation it is a metal.", "All of one atom's couplings add up to: Rh1 +120, Rh2 +58.1, Pt1 +46.5, Pt2 +95.5, Pt3 +91.5 meV. The model fades them out between 12 and 24 Å, and each sum is of the faded ones, though the chief couplings are given whole.", "Cooled in UppASD, the model ends in a spiral with a period of about 33 Å, 0.63 meV per spin below this order. That gain is 1.5% of the cooled state's energy. In that state the Rh2–Rh2 pairs at 5.51 Å that are parallel in this order have a mean cosine of +0.79, and the Rh1–Rh2 pairs at 8.27 Å that are parallel in this order have a mean cosine of +0.39.", "In a classical Monte Carlo (UppASD) the cooled state orders at 200 K, against 341 K in mean field. Since that state isn't the collinear order that was calculated, neither of its temperatures is given as a value. Couplings from small turns may not hold so far from the calculated order, so they suggest only that turning some spins would lower it. Moments this small change their size as they turn, which the model leaves out, so the temperatures may be wrong by a factor of two or more.", "The response is on a k-mesh of 1,053 points, with a smearing of 0.1 eV.", "A metal's distant couplings converge slowly. In our test on 142 metals of up to 16 atoms, by the force theorem, a k-mesh 1.5 times as fine, with the couplings faded out by 36 Å, changed the mean-field temperature by a median 1%. It changed those stiffnesses and magnon speeds that we would give as values by a median 3%, and one in ten by over 14%, and it reversed the order's stability against small turns in 9 of the metals.", "The remaining notes are on the crystal's structure and ground state.", "Spin–orbit coupling takes the ground state's largest spin moment from 0.71 to 0.40 μB."]}, "run_times": {"this_property": ["r²SCAN single point (8 atoms, 128 k-points, spin-polarised, light settings): 19 s on 4 vCPUs (Intel Xeon).", "r²SCAN single point with exchange couplings (8 atoms, 1,053 k-points, spin-polarised): 12 min on 16 vCPUs (Intel Xeon).", "UppASD, classical Heisenberg Monte Carlo temperature scan with the model's ground state (8 spins and 15,820 couplings per cell, supercells of some thousands of spins): 23 min on 4 vCPUs (AMD EPYC).", "Together these used 4.9 vCPU-hours."]}}